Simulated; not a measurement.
{"formula": "CmHI2", "space_group": "R3m", "property": "electric field gradients and quadrupole couplings", "method": {"name": "r²SCAN+rVV10", "program": "dft", "known_error": "In our tests on 74 crystals, none a known magnet or with a U, 83 quadrupole couplings lay typically 10% from the measured ones, but small ones can be far off, and in four salts with nearly degenerate d orbitals Fe's Mössbauer splittings were mostly 1.6 to 3 times too large."}, "notes": ["The gradients are for atoms at rest. Vzz is the tensor's principal value of largest size. A coupling is the size of eQVzz/h, for the isotope's tabulated quadrupole moment Q (Stone, IAEA, INDC(NDS)-0833, 2021). A site's number counts its element's sites in the structure's order.", "Spin–orbit coupling is left out, which can move the gradients at and beside Cm and I. In our tests it moved some heavy elements' by next to nothing, and Bi's in Bi₂Se₃ by over half.", "The gradients are those of the magnetic state, whose order, uneven filling of the orbitals or slight distortion can give a site a gradient or an asymmetry that the structure's symmetry forbids. Where it makes a site's atoms differ, the largest is given. An NQR line leaves out the hyperfine field of that order, which would split it.", "Our tests had no ²H.", "The remaining notes are on the crystal's structure and ground state.", "Nearly all the compounds of Cm from which the hull is built are copies of like elements' compounds, so a missing competing phase is likelier than usual.", "The gap of a halide in r²SCAN+rVV10 is typically 25 to 35% too narrow, by our tests.", "With spin–orbit coupling a gap in r²SCAN+rVV10 is usually too narrow, so it needn't be nearer the real one than the gap without.", "r²SCAN+rVV10 can choose the wrong magnetic order, or give one to a crystal that really has none."], "values": {"sites": {"Cm": {"Vzz_1e21_V_per_m2": null}, "H": {"Vzz_1e21_V_per_m2": -0.38, "asymmetry": 0.02, "isotope": "2H", "quadrupole_coupling_size_MHz": 0.026, "highest_NQR_line_MHz": 0.02}, "I1": {"Vzz_1e21_V_per_m2": 8.81, "asymmetry": 0.0, "Vzz_axis": "along c", "isotope": "127I", "quadrupole_coupling_size_MHz": 147, "highest_NQR_line_MHz": 44.0}, "I2": {"Vzz_1e21_V_per_m2": 8.61, "asymmetry": 0.0, "Vzz_axis": "along c", "isotope": "127I", "quadrupole_coupling_size_MHz": 143, "highest_NQR_line_MHz": 43.0}}}, "structure": {"cell": {"a": 4.049, "c": 23.263}, "sites": [["Cm", "3a", 0, 0, 0], ["H", "3a", 0, 0, 0.3333], ["I", "3a", 0, 0, 0.5744], ["I", "3a", 0, 0, 0.7588]], "relaxed_in": "r²SCAN+rVV10", "starting_structure": "a guess, made by putting other elements into another crystal's structure, with its cell estimated from like compounds, by learned potentials and a fit to DFT's volumes"}, "ground_state": {"method": "r²SCAN+rVV10", "program": "dft", "energy_above_hull_meV_per_atom": 0, "magnetic_order": "antiferromagnetic"}, "notes_on_the_results": {"notes": ["In 10²¹ V/m², Vzz comes out as +14.1 (asymmetry 0.03) at Cm. That isn't given as a value, since the f shell may be partly filled, and this calculation can't be relied on for which of its orbitals are filled.", "By Löwdin's projections, I1's p orbital along the axis of Vzz holds 1.70 electrons, and the two across it 1.74 each on average; I2's p orbital along the axis of Vzz holds 1.70 electrons, and the two across it 1.74 each on average. These counts move charge from anions to cations, so they compare only between sites with like neighbours, and to about 0.03 electron. In our tests an imbalance of under 0.2 electron followed the gradient poorly."]}, "run_times": {"this_property": ["r²SCAN+rVV10 single point with electric field gradients (16 atoms, 128 k-points, spin-polarised): 89 s on 16 vCPUs (Intel Xeon).", "r²SCAN+rVV10 single point (16 atoms, 128 k-points, spin-polarised): 88 s on 16 vCPUs (Intel Xeon).", "Together these used 47 vCPU-minutes."]}}